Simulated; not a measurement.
{"formula": "C5H6N2O4", "space_group": "C2/c", "property": "effective masses", "method": {"name": "r²SCAN+rVV10 without spin–orbit coupling or phonons, as the bare bands' conductivity masses, averaged over each edge's carriers at 300 K", "program": "The DFT code and BoltzTraP2 26.3.1"}, "notes": ["A carrier's mass is the harmonic mean over directions.", "The distance to the next band is the least at one k-point, among the states within 0.1 eV of the edge.", "Values are capped at 50 mₑ. A heavier mass is only rough, and the interpolation's noise can make it far too light.", "Coordinates of k are in the reciprocal axes of the conventional cell.", "The remaining notes are on the crystal's structure and ground state.", "In a crystal of molecules, the gap in r²SCAN+rVV10 was typically 35 to 45% narrower than by G₀W₀ in our tests."], "caution": "Some of these results are doubtful; see the notes after them.", "values": {"electron_mass_mₑ": 5.6, "electron_masses_by_direction_mₑ": {"along [101]": 2.5, "along b": 8.0, "at 7° from [10−1]": "over 50"}, "electron_density_of_states_mass_mₑ": 10, "effective_density_of_conduction_states_at_300_K_per_cm3": 7.9e+20, "conduction_bottom_at": "zone-boundary point k = (1, 0, 0)", "distance_to_the_next_conduction_band_eV": 0.01, "hole_mass_mₑ": 9.1, "hole_masses_by_direction_mₑ": {"along b": 6.8, "at 14° from [10−1]": 9.6, "at 6° from [101]": 13}, "hole_density_of_states_mass_mₑ": 12, "effective_density_of_valence_states_at_300_K_per_cm3": 1.1e+21, "valence_top_at": "near k = (0.08, 0, −0.11)", "distance_to_the_next_valence_band_eV": 0.0}, "structure": {"cell": {"a": 11.194, "b": 5.846, "c": 9.789, "beta": 105.45}, "sites": [["C", "4e", 0, 0.1409, 0.25], ["C", "8f", 0.0252, 0.0754, 0.8302], ["C", "8f", 0.0653, 0.3551, 0.2398], ["H", "8f", 0.0371, 0.1221, 0.6067], ["H", "8f", 0.1224, 0.115, 0.8744], ["H", "8f", 0.0806, 0.4119, 0.1408], ["O", "8f", 0.1485, 0.4056, 0.4811], ["O", "8f", 0.2523, 0.4722, 0.8378], ["N", "8f", 0.1626, 0.4348, 0.3624]], "relaxed_in": "r²SCAN+rVV10", "starting_structure": "a measured one from the Crystallography Open Database"}, "ground_state": {"method": "r²SCAN+rVV10", "program": "dft", "energy_above_hull_meV_per_atom": 679, "magnetic_order": "none"}, "notes_on_the_results": {"notes": ["The conduction band comes within 0.02 eV of its bottom at a point near k = (0.08, 0, −0.11) too.", "Electrons, whose edge lies at the zone-boundary point k = (1, 0, 0): 2.53 mₑ along [101], 7.96 along b and 84 at 7° from [10−1], with a harmonic mean of 5.63. Their band comes within 0.02 eV of that edge at a point near k = (0.08, 0, −0.11), where the gap counts as direct. Their density-of-states mass, with all bands and valleys, is 10.0 mₑ. At the edge's own wavevector, the next band lies 0.24 eV higher. Among the states within 0.1 eV of the edge, that vertical distance falls to about 0.01 eV.", "HSE06 puts the valence top at zone-boundary point k = (1, 0, 0), so the holes' masses may differ from these.", "The remaining notes are on the crystal's structure and ground state.", "Its volume ends 9% smaller than in the measured structure from which it began. The calculation leaves out thermal and zero-point expansion.", "Another structure of this formula, a measured one (COD 2014996) in space group Pnma, made of separate C₅H₆O₄N₂ molecules whose atoms are bonded differently, lies 516 meV per atom below the crystal."], "on_the_method": {"known_error": "We have no test on crystals of molecules or on bands as narrow as its electrons' and holes', whose masses depend strongly on the functional, and whose real carriers often hop as small polarons."}}, "run_times": {"this_property": ["r²SCAN+rVV10 single point with band energies, 6 runs (34 atoms, 30 k-points): from 5 s (bands at 63 k-points) to 55 s (bands at 320 k-points) on 16 vCPUs, summing to 2.5 min.", "r²SCAN+rVV10 single point with band energies (34 atoms, 30 k-points, bands at 1 k-point): 11 s on 4 vCPUs (Intel Xeon).", "BoltzTraP2, band interpolation and Boltzmann transport (34 atoms, 10 bands, 637 irreducible k-points): 30 s on 4 vCPUs (Intel Xeon).", "Together these used 43 vCPU-minutes."]}}